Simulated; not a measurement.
{"material": "amorphous SiO₂/largely crystalline HfO₂ with an oxide layer of 50% Al and 50% W", "family": "dipole layers between amorphous silica and largely crystalline hafnia", "design": {"dopant": "Al", "codopant": "W", "share": 50}, "added_cations_1e14_per_cm2": {"Al": 3.63, "W": 3.63}, "method": "Learned potentials made this structure. NEP89 quenched the two films, and PET-MAD relaxed them, and then, with every mass set to 25 u, melted the middle of the stack at 5000 K, held it at 3200 K for 4.5 ps, cooled it to 1400 K in 9 ps and then to 100 K, and relaxed it. r²SCAN at 500 eV (PAW, Γ point, dipole correction) then relaxed it for up to 12 steps, towards 0.12 eV/Å. Atoms tagged 0 stayed where the potentials put them, and those tagged 2 moved as one body. The undoped stacks' and crystalline oxides' values were calculated beforehand in the DFT code, with the same PAW files. A threshold shift is the vacuum step of a blank, which is the same stack with a layer of HfO₂, less this stack's.", "check_against_measurements": "This method missed its check: for six elements, differences between mean shifts were 0.32 V off, where 0.25 was allowed and predicting no change gives 0.44. That supports a large change's direction, and not its size. The other quantities are unchecked. Measured with Al alone, in other stacks: +40 mV for each 10¹⁴/cm² (Suarez-Segovia et al., IEEE Electron Device Letters), and +0.12 V for 0.56 nm of its oxide (Zheng et al., IEEE Transactions on Electron Devices, 2022). No measured shift was compared for W.", "limits": "There is no silicon channel, gate metal or fixed charge, and the layer was put at the interface by hand. The potentials have no explicit long-range electrostatics. PET-MAD's energies favour large dipoles more than r²SCAN's do, so it probably exaggerates differences between layers. The slab's free faces can set its gap. The melt's height is fixed by an assumed volume for each oxide, which the added thickness mostly repeats.", "note": "This is one small glass. Its step scatters from glass to glass by 0.6 to 1.2 V, depending on the layer, so only the mean of many is a prediction. A state's shares are as the DFT code divides it among the atoms, and another division would give other shares.", "zero_of_the_shifts": "The blank only adds HfO₂ to HfO₂, which should shift nothing, yet its vacuum step lies 0.26 ± 0.05 V from that of the stack with no layer, for an unknown cause. So the zero of these shifts is unsure by about that much, and those from the blank were mostly more negative than the measured ones.", "threshold_shift_of_all_cells_V": {"mean": 0.095, "standard_error": 0.073, "cells": 124, "mean_from_the_stack_with_no_layer": 0.362}, "r2SCAN": {"vacuum_step_hafnia_less_silica_eV": -1.079, "slab_gap_eV": 2.622, "highest_filled_state_shares": {"O": 0.96, "Si": 0.0, "Hf": 0.04, "Al": 0.0, "W": 0.0}, "lowest_empty_state_shares": {"O": 0.4, "Si": 0.03, "Hf": 0.0, "Al": 0.0, "W": 0.57}, "threshold_shift_V": -0.023, "largest_force_left_eV_per_angstrom": 0.074, "dopants": {"Al": {"effective_coordination_number": 4.84, "oxygen_bond_angstrom": 1.859, "share_of_its_oxygens_on_Si": 0.06, "share_of_its_oxygens_on_Hf": 0.89}, "W": {"effective_coordination_number": 4.56, "oxygen_bond_angstrom": 1.817, "share_of_its_oxygens_on_Si": 0.33, "share_of_its_oxygens_on_Hf": 0.39}}, "Si_O_Si_bridges": 43, "oxygens_on_one_Si": 10, "O_O_bonds": 0}, "structure_from_the_learned_potentials": {"cell_angstrom": [10.5, 10.5, 30.0], "elements": "O Si O Si O O Si Si O Si O Si O O O O Si O O O O Si Si O O O Si O O O O O Si O O O O Si O O O O Si O O Si Si Si O O O Si O O Si O O O O O O Si Si O O O O O Si Si Si Si O O O O O Hf O Hf O Hf O O O O Hf O O O Hf O O O Hf Hf O O O O O Hf O O O Hf O O O O O Hf Hf Hf Hf Hf Hf O O Hf O O O O Hf Hf O Hf O O Hf O Hf O O O O Hf Hf Hf O O O O Al O O O O W O O W O W O O O O O Al Al O Al O W O O O O", "tags": "11000111100000111010100001100110101010001001010000001100100111111111110012121112111122121221121111122122122212211212212221221212222211112212121111111111111111111111111111", "positions_angstrom": [[0.88, 8.422, 12.938], [7.212, 3.735, 11.028], [5.775, 4.204, 5.747], [0.482, 7.724, 6.391], [7.397, 4.171, 7.757], [2.976, 3.821, 10.177], [5.461, 10.009, 11.254], [9.839, 8.074, 13.319], [3.217, 3.291, 12.822], [7.151, 4.893, 6.31], [1.87, 5.605, 8.626], [2.647, 4.184, 8.636], [4.549, 8.046, 6.648], [10.038, 4.964, 7.622], [7.086, 2.622, 9.864], [6.746, 5.104, 10.396], [6.278, 6.585, 10.07], [0.224, 9.252, 5.846], [7.556, 7.615, 9.911], [6.677, 8.81, 7.761], [3.988, 9.731, 10.623], [1.114, 0.074, 6.299], [10.056, 5.0, 5.991], [2.691, 8.866, 8.552], [0.391, 0.531, 7.667], [8.749, 4.089, 11.494], [2.354, 3.118, 11.488], [0.072, 7.45, 7.966], [1.223, 1.496, 5.518], [10.281, 5.826, 10.181], [10.429, 0.819, 12.358], [8.544, 4.627, 5.486], [2.597, 9.074, 10.114], [0.797, 4.043, 5.51], [2.03, 1.603, 11.059], [3.434, 2.932, 5.802], [6.65, 9.969, 10.124], [5.918, 7.465, 7.28], [4.088, 4.281, 7.901], [10.306, 6.548, 5.508], [2.333, 7.628, 10.791], [8.363, 1.619, 7.852], [0.286, 5.98, 8.647], [1.352, 5.94, 12.516], [2.669, 10.062, 6.352], [6.39, 1.743, 12.97], [9.507, 0.617, 8.474], [7.537, 9.067, 9.107], [5.611, 6.534, 8.572], [2.092, 7.518, 6.339], [8.942, 9.605, 8.579], [4.738, 3.371, 6.704], [7.908, 1.24, 13.2], [9.975, 1.232, 9.904], [7.131, 2.637, 8.242], [1.788, 3.089, 7.764], [0.822, 3.713, 11.632], [5.706, 2.26, 7.475], [6.842, 6.506, 6.342], [6.482, 3.274, 12.379], [5.636, 9.036, 12.559], [9.327, 0.523, 13.494], [5.004, 7.551, 12.825], [5.287, 6.894, 11.335], [5.564, 1.002, 11.794], [8.976, 9.418, 13.32], [9.351, 8.216, 17.652], [1.225, 9.855, 10.444], [0.646, 0.774, 10.936], [2.005, 7.4, 12.348], [1.808, 2.898, 6.126], [3.081, 8.616, 6.986], [9.08, 2.545, 20.377], [1.991, 9.033, 24.51], [6.595, 10.014, 18.615], [5.491, 9.031, 24.506], [8.825, 7.787, 20.456], [0.246, 8.006, 20.612], [5.501, 2.374, 20.557], [3.742, 2.634, 24.072], [5.678, 4.857, 20.864], [3.697, 9.013, 20.491], [0.274, 9.768, 19.534], [3.264, 2.253, 19.319], [3.744, 4.103, 22.681], [7.243, 4.102, 22.69], [4.6, 5.859, 15.786], [2.0, 6.59, 24.454], [5.916, 5.474, 17.252], [0.24, 4.106, 22.693], [7.24, 2.629, 24.076], [6.882, 2.318, 18.569], [5.077, 7.693, 19.975], [8.99, 6.589, 24.461], [2.248, 6.122, 18.582], [0.235, 3.983, 20.167], [3.63, 10.22, 18.895], [7.078, 7.023, 18.953], [3.962, 5.07, 19.062], [1.994, 3.782, 24.502], [7.245, 1.377, 22.49], [5.336, 1.014, 19.02], [3.749, 6.631, 22.495], [0.233, 1.38, 22.495], [2.0, 4.623, 20.913], [5.494, 5.22, 22.978], [0.238, 9.352, 22.696], [7.244, 6.63, 22.499], [8.544, 10.404, 20.73], [3.74, 9.351, 22.689], [8.989, 3.78, 24.51], [6.512, 3.584, 17.038], [2.632, 2.893, 17.358], [3.742, 7.882, 24.082], [3.971, 2.869, 14.616], [0.241, 7.885, 24.089], [8.991, 5.221, 22.985], [2.166, 10.323, 20.94], [5.492, 1.337, 24.442], [7.241, 7.882, 24.086], [3.74, 1.376, 22.49], [8.115, 3.278, 15.828], [7.243, 9.349, 22.691], [5.492, 6.587, 24.455], [6.956, 8.778, 20.059], [0.239, 2.633, 24.08], [5.432, 10.144, 20.86], [5.492, 10.465, 22.972], [0.243, 6.632, 22.504], [8.989, 9.033, 24.514], [1.989, 10.469, 22.978], [5.488, 3.779, 24.502], [3.967, 3.733, 20.567], [9.345, 6.777, 12.463], [5.474, 1.634, 14.272], [5.5, 4.135, 15.201], [1.989, 1.341, 24.446], [8.989, 10.469, 22.979], [7.27, 3.503, 20.306], [1.994, 5.222, 22.98], [0.066, 6.222, 19.432], [8.987, 1.338, 24.453], [1.622, 1.138, 17.65], [3.933, 6.915, 17.481], [5.338, 6.429, 18.707], [9.79, 7.529, 14.856], [3.094, 4.454, 15.943], [2.509, 1.787, 15.435], [9.96, 4.481, 13.82], [10.196, 5.136, 11.932], [1.395, 4.228, 18.422], [0.765, 9.672, 16.122], [9.695, 0.833, 19.634], [3.385, 7.615, 13.13], [9.724, 4.017, 15.562], [7.87, 4.58, 18.682], [9.199, 0.951, 18.012], [9.74, 5.463, 16.486], [0.785, 1.914, 19.897], [5.45, 6.826, 14.195], [8.578, 6.17, 19.441], [0.891, 1.037, 15.984], [0.492, 2.966, 16.27], [2.151, 0.76, 19.351], [9.998, 1.011, 14.859], [0.049, 8.084, 16.436], [2.204, 7.589, 20.003], [4.711, 2.449, 17.188], [8.937, 4.992, 20.867], [1.398, 7.046, 16.975]]}, "structure_after_r2SCAN": {"cell_angstrom": [10.5, 10.5, 30.0], "elements": "O Si O Si O O Si Si O Si O Si O O O O Si O O O O Si Si O O O Si O O O O O Si O O O O Si O O O O Si O O Si Si Si O O O Si O O Si O O O O O O Si Si O O O O O Si Si Si Si O O O O O Hf O Hf O Hf O O O O Hf O O O Hf O O O Hf Hf O O O O O Hf O O O Hf O O O O O Hf Hf Hf Hf Hf Hf O O Hf O O O O Hf Hf O Hf O O Hf O Hf O O O O Hf Hf Hf O O O O Al O O O O W O O W O W O O O O O Al Al O Al O W O O O O", "tags": "11000111100000111010100001100110101010001001010000001100100111111111110012121112111122121221121111122122122212211212212221221212222211112212121111111111111111111111111111", "positions_angstrom": [[0.878, 8.448, 12.964], [7.226, 3.763, 11.015], [5.775, 4.204, 5.747], [0.482, 7.724, 6.391], [7.397, 4.171, 7.757], [3.001, 3.851, 10.172], [5.457, 10.062, 11.231], [9.814, 8.117, 13.26], [3.263, 3.3, 12.798], [7.151, 4.893, 6.31], [1.87, 5.605, 8.626], [2.647, 4.184, 8.636], [4.549, 8.046, 6.648], [10.038, 4.964, 7.622], [7.087, 2.642, 9.859], [6.732, 5.131, 10.408], [6.265, 6.604, 10.073], [0.224, 9.252, 5.846], [7.55, 7.624, 9.911], [6.677, 8.81, 7.761], [3.988, 9.776, 10.6], [1.114, 0.074, 6.299], [10.056, 5.0, 5.991], [2.691, 8.866, 8.552], [0.391, 0.531, 7.667], [8.769, 4.098, 11.442], [2.38, 3.148, 11.48], [0.072, 7.45, 7.966], [1.223, 1.496, 5.518], [10.288, 5.84, 10.171], [10.471, 0.878, 12.345], [8.544, 4.627, 5.486], [2.603, 9.096, 10.111], [0.797, 4.043, 5.51], [2.046, 1.645, 11.013], [3.434, 2.932, 5.802], [6.652, 9.992, 10.109], [5.918, 7.465, 7.28], [4.088, 4.281, 7.901], [10.306, 6.548, 5.508], [2.338, 7.662, 10.806], [8.363, 1.619, 7.852], [0.286, 5.98, 8.647], [1.351, 5.975, 12.525], [2.669, 10.062, 6.352], [6.387, 1.796, 12.942], [9.507, 0.617, 8.474], [7.537, 9.067, 9.107], [5.611, 6.534, 8.572], [2.092, 7.518, 6.339], [8.942, 9.605, 8.579], [4.738, 3.371, 6.704], [7.911, 1.289, 13.1], [9.981, 1.245, 9.893], [7.131, 2.637, 8.242], [1.788, 3.089, 7.764], [0.848, 3.746, 11.642], [5.706, 2.26, 7.475], [6.842, 6.506, 6.342], [6.486, 3.327, 12.367], [5.632, 9.094, 12.537], [9.317, 0.569, 13.426], [5.007, 7.612, 12.809], [5.266, 6.948, 11.318], [5.548, 1.056, 11.771], [8.969, 9.472, 13.192], [9.286, 8.33, 17.602], [1.233, 9.881, 10.442], [0.667, 0.81, 10.915], [2.003, 7.434, 12.36], [1.808, 2.898, 6.126], [3.081, 8.616, 6.986], [8.915, 2.76, 20.316], [1.8, 9.267, 24.406], [6.422, 10.184, 18.522], [5.3, 9.265, 24.402], [8.659, 7.99, 20.342], [0.072, 8.216, 20.508], [5.322, 2.563, 20.483], [3.551, 2.868, 23.968], [5.488, 5.057, 20.757], [3.524, 9.201, 20.404], [0.1, 9.99, 19.447], [3.099, 2.425, 19.225], [3.553, 4.337, 22.578], [7.053, 4.336, 22.586], [4.496, 5.965, 15.719], [1.809, 6.824, 24.351], [5.755, 5.579, 17.22], [0.05, 4.34, 22.59], [7.05, 2.863, 23.973], [6.727, 2.492, 18.534], [4.898, 7.876, 19.883], [8.8, 6.823, 24.358], [2.099, 6.273, 18.527], [0.047, 4.2, 20.053], [3.458, 10.398, 18.814], [6.901, 7.194, 18.863], [3.786, 5.202, 18.972], [1.804, 4.016, 24.398], [7.055, 1.611, 22.387], [5.167, 1.186, 18.931], [3.559, 6.866, 22.392], [0.043, 1.614, 22.392], [1.818, 4.849, 20.796], [5.303, 5.455, 22.874], [0.048, 9.586, 22.593], [7.054, 6.864, 22.396], [8.358, 10.618, 20.637], [3.549, 9.585, 22.586], [8.799, 4.015, 24.406], [6.43, 3.726, 16.98], [2.488, 3.052, 17.269], [3.552, 8.117, 23.979], [3.978, 2.906, 14.62], [0.05, 8.119, 23.986], [8.801, 5.456, 22.882], [1.99, 10.526, 20.847], [5.302, 1.572, 24.338], [7.051, 8.116, 23.982], [3.55, 1.611, 22.387], [8.022, 3.291, 15.772], [7.053, 9.583, 22.588], [5.302, 6.821, 24.352], [6.779, 8.958, 19.963], [0.049, 2.868, 23.976], [5.256, 10.336, 20.765], [5.302, 10.699, 22.869], [0.053, 6.866, 22.401], [8.799, 9.267, 24.41], [1.799, 10.703, 22.875], [5.298, 4.013, 24.399], [3.785, 3.896, 20.493], [9.349, 6.821, 12.395], [5.507, 1.697, 14.268], [5.454, 4.257, 15.15], [1.799, 1.576, 24.343], [8.799, 10.703, 22.876], [7.093, 3.7, 20.243], [1.804, 5.456, 22.876], [-0.097, 6.386, 19.354], [8.797, 1.573, 24.349], [1.484, 1.282, 17.567], [3.786, 7.042, 17.393], [5.168, 6.585, 18.63], [9.664, 7.617, 14.811], [3.02, 4.539, 15.83], [2.46, 1.845, 15.356], [9.888, 4.545, 13.771], [10.203, 5.156, 11.922], [1.234, 4.394, 18.31], [0.756, 9.746, 16.05], [9.52, 1.053, 19.558], [3.386, 7.655, 13.14], [9.613, 4.065, 15.506], [7.757, 4.74, 18.591], [9.022, 1.162, 17.937], [9.584, 5.502, 16.432], [0.617, 2.131, 19.793], [5.477, 6.9, 14.168], [8.413, 6.361, 19.333], [0.868, 1.102, 15.884], [0.445, 3.065, 16.15], [1.968, 0.938, 19.264], [9.939, 1.055, 14.814], [-0.039, 8.193, 16.361], [2.018, 7.796, 19.9], [4.588, 2.581, 17.085], [8.732, 5.214, 20.779], [1.262, 7.081, 16.847]]}, "run_times": ["melt and quench of 2 cells with the learned potential PET-MAD, 64 runs (170 atoms): 2,884 to 5,459 s each on 4 vCPUs (AMD EPYC).", "r²SCAN relaxation, 127 runs (170 atoms): 126 to 1,342 s each on 16 vCPUs (AMD EPYC, Intel Xeon).", "HSE06 single point, 4 runs (170 atoms): 478 to 1,537 s each on 16 vCPUs (AMD EPYC, Intel Xeon)."]}